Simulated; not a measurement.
{"step": "CH3CH2C(O)CHCHCCH* → CH3CHC(O)CHCHCCH* + H*", "face": "Mo(110)", "about": "Part of a network of reactions for the thermal atomic layer deposition of Mo on itself. The slab was cut from the crystal at rev-vdW-DF2's lattice (a = 3.149 Å), and is 6.7 Å thick, with its lowest 50% of atoms held. In rev-vdW-DF2's tests of this slab with Cl, CO and an adatom, a finer k-mesh than the energies' moved an energy of adsorption by up to 0.03 eV (1.5%), a wider cell (where the site was the same) by 0.02 eV (0.8%), and more held layers by 0.02 eV (0.9%), where the percentages are of those energies' mean size. ", "method": "Plane-wave PAW DFT in our DFT code. rev-vdW-DF2 made the structures and vibrations, from starts that learned potentials proposed, and r²SCAN+rVV10, optB88-vdW and RPBE are single points on those structures. optB88-vdW is close kin to rev-vdW-DF2, so their agreement shows little, and RPBE has no dispersion, so it binds large fragments too weakly. A star marks what is adsorbed. Each fragment is alone in its cell on a clean face, where a film that grows is crowded and rough. Energies are electronic, with no zero-point energy unless they say so. The slab is Mo64, with its lowest 32 atoms held, in a cell of 1.12 nm² by 25 Å, with a dipole correction. Its k-mesh is 2×2 shifted for structures and 3×3 for energies, which are extrapolated from a Gaussian smearing of 0.2 eV. Each energy had a search for lower electronic states. rev-vdW-DF2's also tested for a magnet, and the other methods have spin only where it found one. Wavenumbers are with the slab held still, so by the reduced mass the stretch of a bond to one of its atoms is too low, by up to about half where that atom is much the lighter. Reactants and products are each at their lowest found, and apart, from runs that aren't among those timed here. Free molecules and solids were relaxed in rev-vdW-DF2 too, in cells and meshes of their own, and each method has one cutoff for them and the slab. Atoms count as bonded within 1.22 times the sum of their covalent radii plus 0.1 Å, and hollows of different stacking aren't told apart.", "search": "The learned potential PET-MAD began 18 scans and 40 guesses with the bonds half made, and refined the lowest, which it also tried at 24 other places. Another learned potential climbed from 32 copies of the lowest tops. DFT tried 3 of the lowest paths, and a lower one may exist. Moves between sites and conformers are taken to be faster than the step. One calculator jumped between all these structures, which is the likely cause of any warning on its trajectory's energy.", "known_errors": ["Against 15 barriers of small molecules on Ru, Rh, Ir and NiAl, derived from measurements (three are those of functionals that match molecular beams, one of them RPBE), the mean absolute error was 0.41 eV (46% of the mean size) in rev-vdW-DF2, 0.50 (55%) in r²SCAN+rVV10, 0.35 (39%) in optB88-vdW and 0.16 (18%) in RPBE. On average rev-vdW-DF2 put the 7 from the gas 0.56 eV (77%) too low, the 5 splittings on the surface 0.29 eV (31%) too low and the 3 recombinations 0.28 eV (22%) too high. In rev-vdW-DF2, 29 differences between them of over 0.2 eV (0.87 on average) were 58% off, and 86% had the right sign. So rev-vdW-DF2 missed our pass mark (0.2 eV and 25%, with differences under 50% off and 85% right in sign). RPBE met it. Trends between faces are barely tested. No measured case had a halogen, a precursor or a large ligand, or was on Mo or a silicide.", "A random 162 steps were searched again on PET-MAD alone, about three times as hard and from another seed. In rev-vdW-DF2 its top was over 0.1 eV lower (about 14% of a typical barrier) in 24, and that much higher in 11. Only 10 of the lower ones were converged saddles that lead to the products, and those were at most 0.5 eV lower.", "As a test of the program alone, VASP made r²SCAN+rVV10 single points on the same structures for 1099 steps of smaller fragments without spin. Its barriers differed from our DFT code's by a mean 0.004 eV (0.6% of their mean size), and by at most 0.03."], "outcome": "The top is a saddle that was converged on DFT's forces, with a negative curvature along its mode. DFT relaxations from its two sides gave the structures before and after it. Those could stop at 0.05 eV/Å, so either may be a shelf and no true minimum.", "top_above_the_reactants_eV": {"rev-vdW-DF2": 0.45, "r²SCAN+rVV10": 0.48, "optB88-vdW": 0.49, "RPBE": 0.65, "range": "0.20 eV, 39% of their mean size (0.04 eV without RPBE)"}, "top_above_the_free_molecule_eV": {"rev-vdW-DF2": -5.76, "r²SCAN+rVV10": -6.3, "optB88-vdW": -5.5, "RPBE": -3.48, "range": "2.82 eV, 54% of their mean size (0.80 eV without RPBE)", "signs": "agree"}, "reaction_energy_eV": {"rev-vdW-DF2": -0.37, "r²SCAN+rVV10": -0.47, "optB88-vdW": -0.29, "RPBE": -0.09, "range": "0.38 eV, 125% of their mean size (0.18 eV without RPBE)", "signs": "agree"}, "rates": {"about": "By transition-state theory, at kT/h over the highest in free energy of the top and the two sides, with no tunnelling, diffusion or count of equivalent paths. Where two fragments meet, a constant is per site, and is to be multiplied by both coverages. The adsorbate's atoms vibrate harmonically on a rigid slab, with imaginary modes and those under 50 cm⁻¹ raised to that, which understates the entropy of what is loosely bound.", "°C": [200, 300, 400], "forward": {"rev-vdW-DF2_zero_point_change_to_the_top_eV": -0.12, "rev-vdW-DF2_prefactor_over_the_top_at_300_°C_per_s": "2.9e+12", "log10_rate_constant_per_s": {"rev-vdW-DF2": [8.9, 9.5, 10.0], "r²SCAN+rVV10": [8.6, 9.3, 9.8], "optB88-vdW": [8.5, 9.2, 9.8], "RPBE": [6.7, 7.8, 8.5], "range": [2.2, 1.7, 1.5], "range_without_RPBE": [0.4, 0.3, 0.2]}}, "backward": {"rev-vdW-DF2_zero_point_change_to_the_top_eV": 0.04, "rev-vdW-DF2_prefactor_over_the_top_at_300_°C_per_s": "8.2e+12", "log10_rate_constant_per_s": {"rev-vdW-DF2": [3.7, 5.3, 6.5], "r²SCAN+rVV10": [2.4, 4.2, 5.5], "optB88-vdW": [4.2, 5.7, 6.8], "RPBE": [4.5, 6.0, 7.0], "range": [2.1, 1.8, 1.5], "range_without_RPBE": [1.8, 1.5, 1.3]}}, "from_the_gas": {"about": "Of an ideal gas that is trapped at every collision, and then either leaves or takes this step, on 15 sites a nm².", "collisions_per_site_and_s_at_10_Pa": [7800.0, 7100.0, 6500.0], "log10_chance_per_collision": {"rev-vdW-DF2": [0.0, 0.0, 0.0], "r²SCAN+rVV10": [0.0, 0.0, 0.0], "optB88-vdW": [0.0, 0.0, 0.0], "RPBE": [0.0, 0.0, 0.0], "range": [0.0, 0.0, 0.0], "range_without_RPBE": [0.0, 0.0, 0.0]}}}, "in_rev-vdW-DF2": {"apart": {"CH3CH2C(O)CHCHCCH*": "C to 3 Mo (×2); C to 1 Mo (×2); C to 2 Mo; O to 3 Mo", "CH3CHC(O)CHCHCCH*": "C to 3 Mo (×2); C to 2 Mo (×3); C to 1 Mo; O to 2 Mo", "H*": "H to 3 Mo"}, "along_the_path": {"before": {"eV_against_the_top_on_the_structures_mesh": -0.08, "parting_C10–H12_Å": 1.19, "bonded": "C to 3 Mo (×2); C to 1 Mo (×4); O to 2 Mo; H to 1 Mo"}, "top": {"eV_against_the_top_on_the_structures_mesh": 0.0, "parting_C10–H12_Å": 1.47, "bonded": "C to 3 Mo (×2); C to 1 Mo (×4); O to 2 Mo; H to 2 Mo"}, "after": {"eV_against_the_top_on_the_structures_mesh": -0.45, "parting_C10–H12_Å": 2.33, "bonded": "C to 3 Mo (×2); C to 1 Mo (×4); O to 2 Mo; H to 3 Mo"}}, "at_the_top": {"bonds_to_the_slab_Å": {"C1–Mo(s)": [2.23, 2.23, 2.31], "C3–Mo(s)": [2.16, 2.29, 2.3], "C4–Mo(s)": [2.33], "C6–Mo(s)": [2.41], "C8–Mo(s)": [2.28], "O9–Mo(s)": [2.16, 2.19], "C10–Mo(s)": [2.46], "H12–Mo(s)": [1.85, 2.15]}, "own_bonds_Å": {"C1–C3": 1.45, "C3–C4": 1.44, "C4–C6": 1.42, "C6–C8": 1.46, "C8–O9": 1.41, "C8–C10": 1.44, "C10–C13": 1.51}, "bader_charge_e": -2.2, "bader_charges_e": {"C1": -0.63, "C3": -0.57, "C4": -0.1, "C6": -0.14, "C8": 0.31, "O9": -1.09, "C10": -0.07, "C13": 0.04}, "work_function_eV": {"clean": 4.84, "with_it": 4.0}, "d_band_centre_of_the_bonded_atoms_when_clean_eV": -0.21, "largest_move_of_a_slab_atom_Å": 0.2, "wavenumbers_cm-1": "793i 107 130 167 169 197 248 280 294 337 341 346 398 453 475 499 524 546 656 708 730 760 788 831 879 969 995 1006 1033 1069 1113 1125 1238 1266 1340 1358 1369 1419 1428 1436 1546 2943 2954 2980 3004 3020 3033 3044", "structure_Å": "C1 0.00 0.00 1.53; H2 0.01 -0.51 2.51; C3 -0.03 1.45 1.51; C4 0.38 2.51 2.39; H5 1.29 2.36 2.99; C6 -0.21 3.80 2.38; H7 0.35 4.60 2.89; C8 -1.60 4.13 2.07; O9 -1.77 5.47 1.68; C10 -2.79 3.47 2.54; H11 -3.58 4.19 2.76; H12 -3.57 2.83 1.48; C13 -2.71 2.32 3.53; H14 -2.01 1.55 3.21; H15 -3.70 1.85 3.64; H16 -2.39 2.71 4.51; Mo(s) -0.35 -1.77 0.08; Mo(s) -1.47 0.77 0.05; Mo(s) 1.52 0.63 0.02; Mo(s) 0.54 3.21 0.17; Mo(s) -2.35 3.21 0.13; Mo(s) -3.19 5.97 0.08; Mo(s) -0.38 5.83 0.07; Mo(s) -5.04 3.31 -0.01"}}, "notes": ["No barrier was sought between the gas and its adsorbed state."], "run_times": ["a search for a fragment's poses with the learned potential PET-MAD (80 atoms): 919 s on 16 vCPUs (Intel Xeon).", "a search for a step's saddles with the learned potential PET-MAD (80 atoms): 324 s on 16 vCPUs (AMD EPYC).", "rev-vdW-DF2 search for a saddle and its ends in our DFT code, with the learned potential PET-MAD choosing the steps (80 atoms): 877 s on 16 vCPUs (Intel Xeon).", "rev-vdW-DF2 relaxation of a slab in our DFT code (64 atoms): 29 s on 16 vCPUs (AMD EPYC).", "rev-vdW-DF2 single point on a slab in our DFT code, with a search for lower electronic states, 3 runs (64 to 80 atoms): 20 to 772 s each on 16 vCPUs (AMD EPYC).", "r²SCAN+rVV10 single point on a slab in our DFT code, with a search for lower electronic states, 2 runs (64 to 80 atoms): 147 to 166 s each on 16 vCPUs (AMD EPYC).", "optB88-vdW single point on a slab in our DFT code, with a search for lower electronic states, 2 runs (64 to 80 atoms): 41 to 83 s each on 16 vCPUs (AMD EPYC).", "RPBE single point on a slab in our DFT code, with a search for lower electronic states, 2 runs (64 to 80 atoms): 45 to 59 s each on 16 vCPUs (AMD EPYC).", "searches for saddles and their ends with a learned potential, and not DFT (80 atoms): 15 s on one shared H100.", "rev-vdW-DF2 force constants of an adsorbate by finite differences in our DFT code, 3 runs (80 atoms): 742 to 4,654 s each on 16 vCPUs (AMD EPYC, Intel Xeon)."]}